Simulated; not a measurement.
{"property": "adsorption energy", "adsorbate": "SiH2(NEt2)2", "adsorbate_name": "bis(diethylamino)silane", "adsorbate_formula": "C8H22N2Si", "surface": "bare Ru(0001)", "series": ["Adsorption of the disubstituted silanes, SiH2X2, on bare Ru(0001), changing the group X", "Adsorption of SiH2(NEt2)2 on the close-packed faces of bare metals, changing the metal", "Adsorption of SiH2(NEt2)2 on the metals, nitrides and oxides that meet in selective deposition, changing the surface", "Adsorption of SiH2(NEt2)2 on Ru(0001), changing how the surface is ended"], "definition": "The energy of the slab with one adsorbate, less those of the relaxed clean slab and the free adsorbate, so that a negative one means binding. It has no zero-point, thermal or spin–orbit term.", "method": "Plane-wave PAW DFT, with a dipole correction and Gaussian smearing of 0.2 eV, extrapolated to none. r²SCAN+rVV10 relaxed the slabs at a cutoff of 570 eV with a shifted 2×2 mesh, and their energies are single points with a shifted 3×3 mesh. rev-vdW-DF2 and vdW-DF2 each relaxed the lowest structure and its references again, with no search of its own (so a looser form may be lower in it) and with the slab scaled to its own lattice, at 510 eV (570 for vdW-DF2). The free adsorbate is in a box, at Γ with 0.01 eV of smearing, relaxed from a conformer that the learned potential OrbMol chose. The DFT code's cutoffs are the middle of a smooth edge, and its single points have its search for lower electronic states. The slab's runs have no spin.", "slab": "The slab was cut from the bulk crystal, with 4 atomic layers. The lowest 2 are held at the bulk's places. Its pattern was then repeated in a wider cell. Its cell has 100 Ru, and one adsorbate on one side, which is 0.63 per nm².", "search": "The learned potential PET-MAD with D3 and another learned potential proposed poses from 240 starts and 48 further moves. DFT took a few steps in 13 trials, and went on to relax 5. The search was for the whole molecule, and didn't look for its reactions, whose products may lie much lower. Starts were put in contact, so a barrier may lie between the gas and a structure here.", "known_errors": "Against 16 measured energies of NH₃ and small organic molecules on Cu, Ag, Au and Pt, r²SCAN+rVV10 failed our check. It missed them by 0.22 eV on average (31% of their mean), always binding too strongly, and changes between like cases by 0.22 eV (42%). The other methods' errors in the energies were 11% in rev-vdW-DF2, 34% in vdW-DF2 and 55% in RPBE (4 cases). None of those adsorbates had Si. Against the RPA on its own structures, on Cu, Ru, Mo and TiN, r²SCAN+rVV10 bound molecules more strongly by 0.42 eV on average (44%, in 38 cases), and atoms and radicals by 0.45 eV (12%, in 17). rev-vdW-DF2 did so by 21% and 13%. In 70 random cases, two searches that were at least as thorough as this one differed by over 0.05 eV in five (by up to 1.2 eV, or about 50%), and in a sixth only one of them found a minimum with the molecule whole. So a lower structure is missed in a few per cent or more. In 25 cases, 1.3 to 2 times the area moved the energy by 0.02 eV on average (1%), and 0.19 at most. On ten metallic faces two more held layers moved CO's and O's energies by 0.06 eV on average (2%), and by 0.13 at most.", "adsorption_energy_eV": {"r²SCAN+rVV10": -1.58, "rev-vdW-DF2": -1.25, "vdW-DF2": -0.85}, "agreement": "The 3 functionals agree on the sign. They span 0.73 eV, or 46% of r²SCAN+rVV10's value.", "lower_product_from_another_start": {"about": "So in r²SCAN+rVV10 the whole adsorbate is at best metastable. The barrier to this wasn't calculated and may be high, and other products may lie lower.", "binding": "It is split into C8H20N2Si (bonded to the surface's Ru) and 2 × H (bonded to the surface's Ru). Within the adsorbate 2 Si–H bonds opened.", "energy_from_the_same_zero_eV": {"r²SCAN+rVV10": -4.45, "rev-vdW-DF2": -3.91, "vdW-DF2": null}, "why_null": {"vdW-DF2": "It didn't keep this form in that functional. It is split into C8H21N2Si (bonded to the surface's Ru) and H (bonded to the surface's Ru). Within the adsorbate 1 Si–H bond opened."}}, "log10_of_the_desorption_rate_per_s": {"about": "Only an estimate, which takes the binding energy for the barrier. Its prefactor of 1e16 per second is assumed, and could be off by two or three powers of ten. Each 0.1 eV of error in the energy is about another, and r²SCAN+rVV10 mostly binds too strongly, so the true rate is probably higher, and may lie outside the range. A reaction may come first.", "150 °C": {"r²SCAN+rVV10": -3, "range_over_the_functionals": [-3, 6]}, "300 °C": {"r²SCAN+rVV10": 2, "range_over_the_functionals": [2, 9]}}, "in_r²SCAN+rVV10": {"geometry": {"about": "A bond here is a distance within 0.4 Å of the sum of two covalent radii, or 0.3 Å with H.", "binding": "1 of its H is bonded to 1 Ru of the surface.", "bonds_to_the_surface": {"adsorbate H (which had bonds to 1 C) to surface Ru": {"ang": [1.97], "bond_index_ICOBI": [0.08]}}, "height_of_its_lowest_C_over_the_outermost_Ru_ang": 3.11, "its_most_changed_bonds_free_and_adsorbed_ang": {"C–H": [[1.097, 1.146], [1.097, 1.142], [1.097, 1.137], [1.092, 1.102]], "Si–N": [[1.711, 1.742], [1.713, 1.723]], "C–N": [[1.455, 1.434], [1.457, 1.439], [1.458, 1.444], [1.455, 1.462]]}, "largest_move_in_the_slab_but_for_H_ang": {"Ru": 0.03}, "shortest_distance_to_its_periodic_images_ang": 4.53}, "parts_of_the_energy_eV": {"straining_the_slab": 0.03, "straining_the_adsorbate": 0.28, "between_its_periodic_images_without_the_slab": -0.01, "joining_the_two_in_those_shapes": -1.88}, "rVV10's_term_within_the_whole_eV": -0.98, "bader_charges_e": {"net_on_the_adsorbate's_atoms": 0.11, "at_its_closest_bonds_before_and_after": {"adsorbate H (which had bonds to 1 C)": [-0.03, -0.08], "surface Ru": [-0.06, -0.04]}}, "dipole_of_the_free_adsorbate_debye": 1.08, "work_function_clean_and_covered_eV": [5.15, 4.15], "d_band_centre_of_the_clean_site_from_the_fermi_level_eV": {"Ru": -1.58}, "structure": {"about": "In Å, from the slab's nearest atom, with z along the outward normal.", "cell_ang": [[13.485, 0.0, 0.0], [-6.743, 11.678, 0.0], [0.0, 0.0, 30.0]], "adsorbate": ["Si -2.24 0.45 4.56", "H -2.68 -0.29 5.77", "H -1.30 1.56 4.85", "C -3.00 -2.39 3.57", "C -1.59 -1.97 3.22", "N -1.24 -0.63 3.62", "C 0.03 -0.18 3.11", "C 1.23 -1.06 3.41", "H -3.15 -2.42 4.65", "H -3.73 -1.72 3.12", "H -3.18 -3.39 3.17", "H -0.86 -2.70 3.59", "H -1.48 -2.02 2.09", "H -0.06 -0.12 1.97", "H 0.21 0.85 3.42", "H 1.16 -2.04 2.92", "H 1.33 -1.21 4.49", "H 2.13 -0.58 3.04", "C -5.95 0.37 3.20", "C -5.01 0.66 4.36", "N -3.69 1.13 3.93", "C -3.65 2.31 3.10", "C -4.42 3.51 3.63", "H -5.49 -0.34 2.49", "H -6.21 1.27 2.64", "H -6.88 -0.08 3.55", "H -5.47 1.40 5.02", "H -4.86 -0.24 4.95", "H -2.61 2.58 2.92", "H -4.07 2.06 2.07", "H -5.50 3.32 3.66", "H -4.08 3.77 4.63", "H -4.26 4.36 2.96"], "nearest_atoms_of_the_slab": ["Ru 0.00 0.00 0.00", "Ru -4.04 2.32 0.01", "Ru -1.36 -2.36 0.00", "Ru -5.40 -0.03 -0.01", "Ru -6.77 2.33 -0.02", "Ru 1.36 -2.37 -0.02", "Ru 2.71 -0.01 -0.02", "Ru -2.71 -0.01 -0.02", "Ru -5.40 4.67 -0.01", "Ru -1.34 2.34 -0.02", "Ru -4.06 -2.35 -0.01", "Ru -2.69 4.67 -0.02", "Ru -6.75 -2.35 -0.01", "Ru 1.35 2.34 -0.01", "Ru -2.70 -4.69 -0.01", "Ru -8.11 -0.01 -0.01", "Ru 0.00 -4.69 -0.01"]}}, "as_the_other_functionals_relaxed_it": {"rev-vdW-DF2": {"lattice_longer_by_percent": 0.5, "bond_from_its_H_to_Ru_ang": 2.0}, "vdW-DF2": {"lattice_longer_by_percent": 3.6, "binding": "Its H is near enough to the surface's Ru for a long or partial bond.", "distance_from_its_H_to_Ru_ang": 2.25}}, "orbital_levels_from_the_vacuum_eV": {"about": "An empty level within 1.2 eV of the vacuum is left out.", "r²SCAN+rVV10": {"free_adsorbate": {"highest_filled": -4.99}}}, "runs_below": "They are those on the slab with its adsorbate, and any that ran out of memory. The references' had like inputs, and are left out with their warnings. The first steps were stopped after six on purpose, which the DFT code can call a failure.", "run_times": ["relaxations with a learned potential, and not DFT (133 atoms): 47 s on one shared H100.", "search for poses with the learned potential PET-MAD-S 1.6.0 and D3 (133 atoms): 2,000 s on 16 vCPUs (AMD EPYC).", "run in the DFT code that needed more memory, 12 runs: 77 to 366 s each on 8 vCPUs (AMD EPYC, Intel Xeon).", "r²SCAN+rVV10 first steps from several poses in the DFT code, 4 runs (133 atoms): 1,143 to 1,998 s each on 16 vCPUs (AMD EPYC).", "r²SCAN+rVV10 relaxation, 5 runs (133 atoms): 166 to 1,665 s each on 16 vCPUs (AMD EPYC, Intel Xeon).", "r²SCAN+rVV10 single point, 2 runs (133 atoms): 705 to 1,319 s each on 16 vCPUs (AMD EPYC).", "rev-vdW-DF2 relaxation, 2 runs (133 atoms): 978 to 1,247 s each on 8 vCPUs (AMD EPYC, Intel Xeon).", "rev-vdW-DF2 single point, 2 runs (133 atoms): 142 to 176 s each on 16 vCPUs (AMD EPYC, Intel Xeon).", "vdW-DF2 relaxation, 2 runs (133 atoms): 561 to 1,382 s each on 16 vCPUs (AMD EPYC).", "vdW-DF2 single point, 2 runs (133 atoms): 100 to 116 s each on 32 vCPUs (AMD EPYC, Intel Xeon)."]}